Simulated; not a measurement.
{"formula": "MgCdSe2", "space_group": "Cm", "property": "electronic permittivity and Born charges", "method": {"name": "HSE06 perturbation theory, with the ions held, on the structure from r²SCAN+rVV10", "program": "dft", "known_error": "In our tests of HSE06 on 19 crystals without moments, the electronic permittivity was typically 2% from the measured one, and at worst 35% too low."}, "notes": ["The indices and the reflectance, at normal incidence, hold well below the gap and above the vibrations, and the polarisability is by Clausius and Mossotti's relation. A single permittivity is a mean over directions, and the single index and the reflectance follow from the mean electronic permittivity. The principal indices are listed lowest first, and the birefringence is their spread.", "Tensors have x along a and y in the plane of a and b, and a Born tensor is that of the atom at its site's listed position, with a row for each direction of the field. An element's sites are numbered in the structure's order.", "The structure's stability wasn't tested in HSE06.", "The remaining notes are on the crystal's structure and ground state.", "The gap in r²SCAN+rVV10 is typically 20 to 30% too narrow, by our tests."], "caution": "Some of these results are doubtful; see the notes after them.", "values": {"electronic_permittivity": 5.02, "refractive_index": 2.24, "principal_refractive_indices": [2.237, 2.238, 2.249], "birefringence": 0.012, "reflectance_below_the_gap": 0.147, "electronic_polarisability_Å3_per_formula_unit": 14.9, "electronic_permittivity_tensor": [[5.0, 0, 0], [0, 5.06, 0], [0, 0, 5.01]], "born_charges_e": [{"site": "Mg1", "mean": 1.92, "tensor": [[1.89, 0, 0.18], [0, 1.9, 0], [-0.11, 0, 1.98]]}, {"site": "Mg2", "mean": 1.93, "tensor": [[1.93, 0, -0.14], [0, 1.85, 0], [0.12, 0, 2.0]]}, {"site": "Cd1", "mean": 2.15, "tensor": [[2.17, 0, -0.16], [0, 2.19, 0], [0.1, 0, 2.09]]}, {"site": "Cd2", "mean": 2.14, "tensor": [[2.15, 0, 0.13], [0, 2.21, 0], [-0.11, 0, 2.07]]}, {"site": "Se1", "mean": -2.07, "tensor": [[-1.99, 0, 0.01], [0, -2.15, 0], [-0.04, 0, -2.05]]}, {"site": "Se2", "mean": -2.06, "tensor": [[-2.04, 0, -0.01], [0, -2.13, 0], [-0.01, 0, -2.02]]}, {"site": "Se3", "mean": -2.01, "tensor": [[-2.08, 0, -0.01], [0, -1.92, 0], [0.03, 0, -2.02]]}, {"site": "Se4", "mean": -2.01, "tensor": [[-2.03, 0, 0], [0, -1.94, 0], [0.03, 0, -2.05]]}]}, "structure": {"cell": {"a": 14.108, "b": 4.259, "c": 7.348, "beta": 100.14}, "sites": [["Mg", "2a", 0, 0, 0], ["Mg", "2a", 0.2521, 0, 0.752], ["Cd", "2a", 0.5024, 0, 0.5028], ["Cd", "2a", 0.7501, 0, 0.2446], ["Se", "2a", 0.068, 0, 0.6984], ["Se", "2a", 0.312, 0, 0.4428], ["Se", "2a", 0.5593, 0, 0.1789], ["Se", "2a", 0.8154, 0, 0.9283]], "relaxed_in": "r²SCAN+rVV10", "starting_structure": "a calculated one from the Alexandria database"}, "ground_state": {"method": "r²SCAN+rVV10", "program": "dft", "energy_above_hull_meV_per_atom": 13, "magnetic_order": "none"}, "notes_on_the_results": {"notes": ["Those differ slightly, which adds to the error of any difference between the runs, and can by itself fail a check.", "The field's k-mesh was a little too coarse. So HSE06's response is corrected by two thirds of the change that r²SCAN shows from that mesh to a converged one, since HSE06's electronic permittivity changed by about that share in our tests. Uncorrected, the mean electronic permittivity is 4.91."]}, "run_times": {"this_property": ["HSE06 single point (8 atoms, 25 k-points): 14 s on 16 vCPUs (AMD EPYC).", "HSE06 DFPT permittivity and Born charges with their ground state (8 atoms, 25 k-points): 12 min on 16 vCPUs (AMD EPYC).", "r²SCAN DFPT permittivity and Born charges with their ground state (8 atoms, 25 k-points): 1.7 min on 4 vCPUs (AMD EPYC).", "r²SCAN DFPT permittivity and Born charges with their ground state (8 atoms, 80 k-points, 360-point k-mesh for the density and further k-points of its own for the field's response): 80 s on 16 vCPUs (AMD EPYC).", "Together these used 3.9 vCPU-hours."]}}